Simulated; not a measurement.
{"formula": "BaIrAuGa2", "space_group": "P4/mmm", "property": "optical response and colour of a metal", "method": {"name": "r²SCAN", "program": "dft", "known_error": "In our tests on 21 metals, its reflectance near 633 nm missed the measured one by 4 percentage points in the median, but by 19 to 28 in copper, TiN and AuAl₂, and in an earlier test by 38 in VN."}, "notes": ["The spectrum is that of independent particles, without local fields or spin–orbit coupling. The free electrons' damping isn't calculated, but taken as 0.1 eV. The transitions between bands are smeared by 0.1 eV, and their lifetimes, which would smooth peaks and dips, are left out.", "A reflectance is a flat surface's at normal incidence, and the colour is that of its mirror reflection in daylight. They and ε are means over polarisations. The film is free-standing and has that mean ε, and the sunlight is AM1.5G. The sphere is far smaller than the wavelength, and a value for a range is a mean over photon energy.", "r²SCAN puts the filled d bands of Au too high, so any transitions from them begin too low, in a true metal by some tenths of an eV.", "The lowest plasmon is taken as the first energy at which ε₁ rises through zero with an ε₂ under 2, or under 5 if that zero is sharp. The strongest peak of energy loss can lie far higher. Over 8 eV ε₁ often grazes zero, so the plasmon can be many eV wide, and another zero could have counted. Its energy hasn't been tested against measurement."], "values": {"unscreened_plasma_energy_of_free_electrons_eV": 2.93, "least_unscreened_plasma_energy_over_polarisations_eV": 2.23, "polarisation_of_plasmon_and_onset": "across c", "lowest_plasmon_eV": 12.33, "interband_onset_eV": null, "reflectance_percent": {"450 nm": 44, "550 nm": 40, "633 nm": 40, "650 nm": 40}, "permittivity_at_633_nm": {"ε1": 14, "ε2": 10}, "interband_ε2": {"0.5 eV": 1.8, "0.75 eV": 1.5, "1 eV": 1.7, "1.25 eV": 2.9, "1.5 eV": 5.7, "2 eV": 11, "3 eV": 13, "5 eV": 8.5}, "colour_CIELAB": {"L*": 70, "a*": 2, "b*": -3, "C*": 3}, "sunlight_absorbed_by_an_opaque_piece_percent": 62, "daylight_through_a_10_nm_film_percent": 33, "width_of_hyperbolic_range_eV": 0.0, "absorption_of_a_small_sphere_in_water_um2_per_um3": {"400 to 700 nm": 9.5, "700 to 1350 nm": 2.7}, "mean_interband_ε2_from_800_to_2500_nm": 2.6}, "structure": {"cell": {"a": 4.738, "c": 5.419}, "sites": [["Ba", "1a", 0, 0, 0], ["Ir", "1d", 0.5, 0.5, 0.5], ["Au", "1c", 0.5, 0.5, 0], ["Ga", "2e", 0, 0.5, 0.5]], "relaxed_in": "r²SCAN", "starting_structure": "a calculated one from the Alexandria database"}, "ground_state": {"method": "r²SCAN", "program": "dft", "energy_above_hull_meV_per_atom": 88, "magnetic_order": "none"}, "notes_on_the_results": {"notes": ["The free electrons' plasma energy is 2.93 eV (3.2 across c and 2.2 along c). The plasmon is given for light polarised across c, where the crystal conducts best. That polarisation's ε₁ first rises through zero at 0.83 eV, but with an ε₂ of 3.7 that is too damped to count as a plasmon. With such a loss a zero counts only if its width is under a fifth of its energy, and this one's width is 0.18 eV, which depends on the assumed damping. The lowest zero that is sharp, or has little loss, is the plasmon at 12.33 eV. By axis, the lowest plasmons are: none under 8 eV (a zero at 0.83 eV is too damped) across c and 0.72 eV along c.", "Up to 8 eV, the mean ε₂ of the transitions between bands has local peaks of 15 at 2.8 eV and 16 at 3.7 eV. For light polarised across c, the ε₂ of the transitions between bands is already over 1 at 0.3 eV, the lowest energy that is looked at, so no onset is given. A clear window, in which it stays under 1 just above the plasmon, is looked for only where the plasmon lies under 5 eV.", "At 633 nm, depending on the polarisation, it reflects 41% across c and 38% along c, a contrast of 4 points by the unrounded values.", "Between 0.5 and 5 eV, a small sphere of it in water absorbs with its most prominent peak at 0.76 eV, where its cross-section for each volume is 15 μm² per μm³ and ε is −3.3 + 4.2i for the polarisation that absorbs most. By 5 eV that cross-section has risen further, to 61. The sphere's plasmon needs ε₁ near −3.5 and a small ε₂.", "From 4.09 eV to 4.75 eV, ε₁ is negative for one polarisation and positive for another, and that is the widest of several such stretches. But to count as hyperbolic it has to be larger in size than ε₂ in both, and no such range is 0.05 eV wide. Within that stretch it comes nearest at 4.56 eV, where ε is 2.1 + 9.9i across c and −2.8 + 7.7i along c."]}, "run_times": {"this_property": ["r²SCAN single point with independent-particle optics (5 atoms, 490 k-points, 245-point k-mesh for the optics, 82 bands, k·p interpolation between the k-points): 22 s on 4 vCPUs (AMD EPYC)."]}}